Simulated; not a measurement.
{"formula": "ScVCo2Sb2", "space_group": "Pmn2_1", "property": "electronic permittivity and Born charges", "method": {"name": "HSE06 perturbation theory, with the ions held, on the structure from r²SCAN", "program": "dft", "known_error": "In our tests of HSE06 on 19 crystals without moments, the electronic permittivity was typically 2% from the measured one, and at worst 35% too low."}, "notes": ["The indices and the reflectance, at normal incidence, hold well below the gap and above the vibrations, and the polarisability is by Clausius and Mossotti's relation. A single permittivity is a mean over directions, and the single index and the reflectance follow from the mean electronic permittivity. The principal indices are listed lowest first, and the birefringence is their spread.", "Tensors have x along a and y in the plane of a and b, and a Born tensor is that of the atom at its site's listed position, with a row for each direction of the field. An element's sites are numbered in the structure's order.", "The structure's stability wasn't tested in HSE06.", "The values leave out spin–orbit coupling."], "caution": "Some of these results are doubtful; see the notes after them.", "values": {"electronic_permittivity": 17.9, "refractive_index": 4.23, "principal_refractive_indices": [4.225, 4.233, 4.243], "birefringence": 0.018, "reflectance_below_the_gap": 0.382, "electronic_polarisability_Å3_per_formula_unit": 20.8, "electronic_permittivity_tensor": [[18.0, 0, 0], [0, 17.9, 0], [0, 0, 17.8]], "born_charges_e": [{"site": "Sc", "mean": 2.78, "tensor": [[2.55, 0, 0], [0, 3.08, -0.35], [0, 0.06, 2.71]]}, {"site": "V", "mean": 2.89, "tensor": [[3.11, 0, 0], [0, 2.67, 0.06], [0, -0.22, 2.89]]}, {"site": "Co1", "mean": -5.05, "tensor": [[-5.36, 0, 0], [0, -4.48, 0.82], [0, 0.55, -5.31]]}, {"site": "Co2", "mean": -4.55, "tensor": [[-4.24, 0, 0], [0, -5.1, -0.58], [0, -0.18, -4.3]]}, {"site": "Sb1", "mean": 1.76, "tensor": [[2.07, 0, 0], [0, 1.88, 0.03], [0, -0.15, 1.34]]}, {"site": "Sb2", "mean": 2.16, "tensor": [[1.86, 0, 0], [0, 1.95, -0.12], [0, -0.1, 2.67]]}]}, "structure": {"cell": {"a": 4.186, "b": 8.305, "c": 5.901}, "sites": [["Sc", "2a", 0, 0.1247, 0], ["V", "2a", 0, 0.6245, 0.0271], ["Co", "2a", 0, 0.3886, 0.2783], ["Co", "2a", 0, 0.8507, 0.2396], ["Sb", "2a", 0, 0.1278, 0.4988], ["Sb", "2a", 0, 0.6227, 0.5309]], "relaxed_in": "r²SCAN", "starting_structure": "a calculated one from the Open Quantum Materials Database"}, "ground_state": {"method": "r²SCAN", "program": "dft", "energy_above_hull_meV_per_atom": 0, "magnetic_order": "none"}, "notes_on_the_results": {"notes": ["Where the gap without exact exchange is narrow or closed, as it is here, HSE06's electronic permittivity can be far off.", "The remaining notes are on the crystal's structure and ground state.", "Without spin–orbit coupling, a narrow gap in r²SCAN of a compound of Sb, Te, Hg or Tl can be too wide as well as too narrow."]}, "run_times": {"this_property": ["HSE06 single point (12 atoms, 54 k-points): 26 s on 16 vCPUs (AMD EPYC).", "HSE06 DFPT permittivity and Born charges with their ground state (12 atoms, 54 k-points, further k-points of its own for the field's response): 1.8 min on 32 vCPUs (AMD EPYC).", "Together these used 63 vCPU-minutes."]}}